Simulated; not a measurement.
{"formula": "Ta5Nb", "space_group": "Cmmm", "property": "relaxed structure and formation energy", "method": {"name": "r²SCAN", "program": "dft", "known_error": "On alloys and other crystals with few anions or none in our tests, it missed measured formation enthalpies by 0.05 eV per atom and volumes by 1.5% on average. Its competing phases and elements may have used one too. Put on one zero, their energies agreed within 0.13 meV per atom in nine of ten, but about one magnetic run in fifty ended in another state."}, "notes": ["A learned potential took the relaxation's first steps, and DFT finished it. No distortion of lower symmetry was looked for, except any that an order of spins or orbitals brings, so the crystal may be unstable against one.", "The values with spin–orbit coupling rest on a further run, with no atom moved. All the others leave it out.", "The hull is built from a list of measured and predicted phases of these elements, in the same method. Most of those were relaxed by a learned potential and then loosely by DFT, which in a few left the potential's cell as it was.", "In our tests the cohesive energies of 22 transition metals missed by 0.4 eV per atom on average, and a compound carries its elements' errors in proportion.", "The states at the Fermi level are averaged over about 0.1 eV.", "A label such as Ta1 counts that element's sites, in the structure's order.", "The formation energy is relative to bcc Ta and bcc Nb."], "structure": {"cell": {"a": 3.298, "b": 14.039, "c": 4.677}, "sites": [["Ta", "2a", 0, 0, 0], ["Ta", "4i", 0, 0.3327, 0], ["Ta", "4j", 0, 0.1663, 0.5], ["Nb", "2c", 0.5, 0, 0.5]], "relaxed_in": "r²SCAN", "before_relaxation": {"source": "a calculated one from the Alexandria database", "space_group": "Cmmm", "cell": {"a": 3.317, "b": 14.056, "c": 4.693}, "sites": [["Ta", "2a", 0, 0, 0], ["Ta", "4i", 0, 0.3327, 0], ["Ta", "4j", 0, 0.1664, 0.5], ["Nb", "2c", 0.5, 0, 0.5]]}}, "values": {"formation_energy_eV_per_atom": 0.001, "energy_above_hull_meV_per_atom": 9, "cohesive_energy_eV_per_atom": 7.7, "band_gap_eV": 0.0, "states_at_fermi_level_per_eV_per_atom": 1.27, "unenhanced_sommerfeld_coefficient_mJ_per_K2_per_mol_of_atoms": 2.99, "density_g_per_cm3": 15.3, "volume_Å3_per_atom": 18.04, "magnetic_order": "none", "formation_energy_with_spin_orbit_eV_per_atom": -0.002, "band_gap_with_spin_orbit_eV": 0.0, "states_at_fermi_level_with_spin_orbit_per_eV_per_atom": 1.3, "dimensions_of_bonding": 3, "is_polar": false, "nearest_neighbours_Å": {"Ta–Ta": 2.85, "Ta–Nb": 2.86}, "neighbours": {"Ta1": "4 Nb at 2.86 Å and 10 Ta (4 at 2.87 and 6 at 3.30 Å)", "Ta2": "12 Ta (8 at 2.85 to 2.87 and 4 at 3.30 Å) and 2 Nb at 3.31 Å", "Ta3": "2 Nb at 2.86 Å and 12 Ta (4 at 2.86, 2 at 2.87 and 6 at 3.30 Å)", "Nb": "12 Ta (8 at 2.86 and 4 at 3.31 Å) and 2 Nb at 3.30 Å"}, "lowest_mixture_of_other_formulas": [{"formula": "Ta", "space_group": "P-42_1m", "share_of_atoms": 0.722, "formation_energy_eV_per_atom": -0.01, "lies_below_the_elements_reference": true, "structure_is_from": "the Materials Project"}, {"formula": "Ta2Nb3", "space_group": "C2/m", "share_of_atoms": 0.278, "formation_energy_eV_per_atom": -0.005, "structure_is_by_analogy": true}], "energy_above_that_mixture_meV_per_atom": 9}, "notes_on_the_results": {"notes": ["No lower state came from starting with parallel or opposed spins."]}, "run_times": {"relaxation_and_ground_state": ["The learned potential PET-MAD, first guess at the structure, which DFT may not use (6 atoms): 11 s on 4 vCPUs (AMD EPYC).", "r²SCAN single point, 20 runs: from 6 s (6 atoms, 288 k-points, light settings) to 17 s (6 atoms, 288 k-points, spin-polarised, light settings) on 4 vCPUs (AMD EPYC), summing to 3.9 min.", "r²SCAN relaxation (6 atoms, 360 k-points, 6 steps): 17 s on 4 vCPUs (AMD EPYC).", "r²SCAN relaxation (6 atoms, 900 k-points, 5 steps): 9 s on 16 vCPUs (AMD EPYC).", "r²SCAN single point with band energies (6 atoms, 450 k-points, bands at 316 k-points): 5 s on 16 vCPUs (AMD EPYC).", "r²SCAN single point with density of states (6 atoms, 162 k-points, 1,296-point k-mesh for the density of states): 8 s on 4 vCPUs (AMD EPYC).", "r²SCAN+SOC single point with density of states (6 atoms, 162 k-points, 1,296-point k-mesh for the density of states): 13 s on 16 vCPUs (AMD EPYC).", "Together these used 25 vCPU-minutes."]}}